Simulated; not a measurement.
{"formula": "CsCaScF6", "space_group": "Imma", "property": "spin–orbit splittings at the band edges", "method": {"name": "r²SCAN with spin–orbit coupling", "program": "dft", "known_error": "In our tests on 11 semiconductors with no atom heavier than tellurium, r²SCAN's split-off energies were typically 5% under the measured ones (in Carrier and Wei, arXiv:cond-mat/0403409), while its gaps are usually too narrow, and its spin splittings have had only one test against measurement (Sakano et al., arXiv:1205.3005)."}, "notes": ["The bands, and so the gap, were made self-consistent with spin–orbit coupling, with no atom moved.", "The crystal has an inversion, which with time reversal keeps every level twofold, so no band's spins are split.", "Coordinates of k are in the reciprocal axes of the conventional cell.", "The remaining notes are on the crystal's structure and ground state.", "The gap of a halide in r²SCAN is typically 25 to 35% too narrow, by our tests."], "values": {"r²SCAN_gap_without_the_coupling_eV": 7.08, "r²SCAN_gap_with_the_coupling_eV": 7.08, "valence_top_at": "zone-boundary point k = (0, 0, 1)", "conduction_bottom_at": "Γ", "valence_spin_splitting_meV": 0, "valence_spin_splitting_coefficient_α_eV_Å": 0, "conduction_spin_splitting_meV": 0, "conduction_spin_splitting_coefficient_α_eV_Å": 0}, "structure": {"cell": {"a": 7.881, "b": 7.888, "c": 11.052}, "sites": [["Cs", "4e", 0, 0.25, 0.6315], ["Ca", "4a", 0, 0, 0], ["Sc", "4c", 0.25, 0.25, 0.25], ["F", "4e", 0, 0.25, 0.2924], ["F", "4e", 0, 0.25, 0.9085], ["F", "16j", 0.2147, 0.0695, 0.1256]], "relaxed_in": "r²SCAN", "starting_structure": "a calculated one from the Alexandria database"}, "ground_state": {"method": "r²SCAN", "program": "dft", "energy_above_hull_meV_per_atom": 36, "magnetic_order": "none"}, "notes_on_the_results": {"notes": ["Without the coupling, the conduction edge at Γ has three levels within 58 meV. With it, the second pair of levels there lies 40 meV higher than the first, and the third 60 meV higher. The closest fit to one threefold level has a split-off energy of 16 meV. That doesn't count as a value, since unrelated levels can fit so small an energy by chance.", "Without the coupling, the valence edge isn't a threefold level that lies clear of the other bands, so it gets no split-off energy."]}, "run_times": {"this_property": ["r²SCAN+SOC single point with band energies (18 atoms, 3×3×3 k-mesh, with a search for the band edges over many further k-points): 9 s on 16 vCPUs (AMD EPYC)."]}}